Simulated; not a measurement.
{"formula": "MoFe11C4", "space_group": "P1", "property": "orbital make-up of the electronic states", "method": {"name": "r²SCAN, with Löwdin's projections of the states", "program": "our DFT code", "known_error": "In our tests on 61 crystals, our DFT code and VASP agreed within 0.05 eV on a centre and 1 point on a share nine times in ten, but another choice of orbitals often changes a share by 10 to 60% of itself, and typically moves a centre by 0.1 eV, or by 0.3 for an early metal's d and 0.7 for a metal's p."}, "notes": ["Our DFT code projects the states on free atoms' orbitals, made orthogonal by Löwdin's method, and our own script averages over energy, so counts and shares are approximate.", "A shell's centre is the mean energy of the middle 80% of its filled states, over all its element's atoms, and its marks are the means around their 10% and 90% points. Its count includes its share of the bonds, so a formally empty shell has one too.", "Energies are from the Fermi level, and states are counted down to −12 eV, or −17 for Mo 4d and C 2p. A shell may have gaps between its marks, so its centre is a mean and needn't be a level. Weight in a distant band can pull a mark far out, and the centre too.", "Densities of states are of both spins, and are converged to about 5%, except beside narrow peaks and in dips. Those at the Fermi level are averaged over about 0.1 eV, so beside a steep edge they take in its tail.", "The rest of the states lies in shells that aren't named, such as most elements' outer s, or in no orbital, as between the atoms. Most metals' empty p shells aren't projected on, so their neighbours' counts and shares take in part of that weight.", "The remaining notes are on the crystal's structure and ground state.", "r²SCAN puts the magnetic metals Cr, Fe and Co too low in energy beside many of their compounds, so one that has been made can seem unstable, most of all where that element is among its competing phases.", "r²SCAN can give a metal moments that are too large, or that the real one lacks, and can choose the wrong order."], "structure": {"cell": {"a": 4.641, "b": 5.209, "c": 6.648, "alpha": 90.18, "beta": 89.3, "gamma": 90.42}, "sites": [["Mo", "1a", 0, 0, 0], ["Fe", "1a", 0.0101, 0.7058, 0.6812], ["Fe", "1a", 0.0015, -0.0069, 0.3865], ["Fe", "1a", 0.1624, 0.4971, -0.0006], ["Fe", "1a", 0.1684, 0.2195, 0.6824], ["Fe", "1a", 0.1878, 0.4911, 0.3719], ["Fe", "1a", 0.5017, 0.8363, 0.8605], ["Fe", "1a", 0.5067, 0.1341, 0.1865], ["Fe", "1a", 0.5027, 0.8501, 0.4907], ["Fe", "1a", 0.6522, 0.3522, 0.8613], ["Fe", "1a", 0.663, 0.6278, 0.1781], ["Fe", "1a", 0.6867, 0.3513, 0.4934], ["C", "1a", 0.2823, 0.8018, 0.1869], ["C", "1a", 0.396, 0.5454, 0.6683], ["C", "1a", 0.7818, 0.0402, 0.6825], ["C", "1a", 0.8979, 0.3028, 0.1985]], "relaxed_in": "r²SCAN", "starting_structure": "a calculated one from the Alexandria database"}, "values": {"filled_shells": {"Mo 4d": {"electrons_per_atom": 5.3, "centre_eV": -3.51, "lower_mark_eV": -7.6, "upper_mark_eV": -0.7}, "Fe 3d": {"electrons_per_atom": 6.6, "centre_eV": -2.89, "lower_mark_eV": -5.4, "upper_mark_eV": -0.9}, "C 2p": {"electrons_per_atom": 3.5, "centre_eV": -5.48, "lower_mark_eV": -7.4, "upper_mark_eV": -2.0}}, "states_at_the_fermi_level_per_eV_per_atom": 0.54, "mean_states_per_eV_per_atom_in_ranges_from_the_fermi_level": {"−1.5 to 0 eV": 0.7, "−0.3 to 0 eV": 0.6, "0 to 0.3 eV": 0.62, "0 to 1.5 eV": 0.75}, "shares_at_the_fermi_level_percent": {"Fe 3d": 77, "Mo 4d": 8, "C 2p": 8, "the rest": 8}, "states_at_the_fermi_level_per_eV_per_atom_of_its_element": {"Mo 4d": 0.69, "Fe 3d": 0.6, "C 2p": 0.17}}, "ground_state": {"method": "r²SCAN", "program": "our DFT code", "energy_above_hull_meV_per_atom": 199, "magnetic_order": "ferromagnetic"}, "notes_on_the_results": {"notes": ["Within 1.5 eV of the Fermi level the density of states, per eV and atom and averaged over about 0.1 eV, is highest (0.89) at +1.30 eV. Within 1.5 eV of the Fermi level it is lowest (0.54) at +0.05 eV."]}, "run_times": {"this_property": ["Our DFT code, r²SCAN single point with density of states (16 atoms, 336 k-points, 1,820-point k-mesh for the density of states, spin-polarised): 21 min on 16 vCPUs (Intel Xeon)."]}}